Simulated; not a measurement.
{"formula": "YF3", "space_group": "P-3c1", "property": "Seebeck coefficient against doping and temperature", "of": {"carriers": "holes"}, "method": {"name": "Boltzmann equation at a constant relaxation time, on HSE06's bands with spin–orbit coupling, as our own script fitted them to its levels and r²SCAN's", "program": "The DFT code and BoltzTraP2 26.3.1"}, "notes": ["BoltzTraP2 interpolated the bands from 39 k-points that symmetry leaves distinct, and misses further points near the edges by about 2 meV.", "Each mass is that of one parabolic band with as many holes and the same conductivity or Seebeck coefficient.", "The values without an axis are for grains of all orientations side by side.", "While one sign of carrier conducts, the coefficient depends on how the relaxation time changes with energy, and not on its length. The second set of values has scattering in proportion to the density of states, which in doped crystals missed measurements by more, nearly always falling short, and sometimes had the wrong sign.", "Doping only moves the Fermi level in the static crystal's bands, which is crude at 10²¹ per cm³. Phonon drag and polarons are left out, and whether the crystal can be so doped or so heated isn't calculated.", "The remaining notes are on the crystal's structure and ground state.", "A real form can lie above another if it is made at high pressure or temperature. DFT can also misrank two forms, as r²SCAN puts rutile above anatase, and hcp Co above bcc.", "The gap of a halide in r²SCAN is typically 25 to 35% too narrow, by our tests."], "caution": "Some of these results are doubtful; see the notes after them.", "structure": {"cell": {"a": 6.765, "c": 6.95}, "sites": [["Y", "6f", 0.3458, 0, 0.25], ["F", "2a", 0, 0, 0.25], ["F", "4d", "1/3", "2/3", 0.1822], ["F", "12g", 0.0675, 0.3742, 0.9211]], "relaxed_in": "r²SCAN", "starting_structure": "a calculated one from the Materials Project"}, "values": {"net_doping_per_cm3": [1e+18, 1e+19, 1e+20, 1e+21], "seebeck_coefficient_microvolt_per_K": {"300 K": [661, 463, 270, 111], "600 K": [769, 571, 374, 190], "900 K": [828, 630, 432, 240]}, "seebeck_coefficient_with_scattering_by_density_of_states_microvolt_per_K": {"300 K": [590, 393, 201, 45], "600 K": [691, 493, 296, 112], "900 K": [755, 557, 359, 166]}, "seebeck_coefficient_by_axis_microvolt_per_K": {"a": {"300 K": [647, 449, 255, 83], "600 K": [743, 545, 348, 163], "900 K": [816, 617, 420, 230]}, "c": {"300 K": [672, 474, 282, 128], "600 K": [784, 586, 389, 203], "900 K": [835, 637, 439, 244]}}, "conductivity_over_relaxation_time_1e18_per_ohm_m_s": {"300 K": [0.0069, 0.068, 0.67, 5.3], "600 K": [0.0045, 0.045, 0.44, 3.9], "900 K": [0.003, 0.029, 0.29, 2.7]}, "conductivity_over_relaxation_time_by_axis_1e18_per_ohm_m_s": {"a": {"300 K": [0.0045, 0.045, 0.43, 3.1], "600 K": [0.0025, 0.025, 0.24, 1.9], "900 K": [0.0015, 0.015, 0.15, 1.3]}, "c": {"300 K": [0.012, 0.12, 1.1, 9.8], "600 K": [0.0085, 0.085, 0.84, 7.7], "900 K": [0.0059, 0.059, 0.59, 5.5]}}, "fermi_level_below_the_valence_band_top_eV": {"300 K": [-0.14, -0.08, -0.01, 0.08], "600 K": [-0.34, -0.22, -0.1, 0.03], "900 K": [-0.58, -0.41, -0.23, -0.04]}, "conductivity_mass_in_electron_masses": {"300 K": [4.1, 4.1, 4.2, 5.3], "600 K": [6.3, 6.3, 6.4, 7.3], "900 K": [9.6, 9.6, 9.7, 11]}, "seebeck_mass_in_electron_masses": {"300 K": [3.7, 3.7, 3.7, 4.1], "600 K": [4.2, 4.2, 4.2, 4.4], "900 K": [4.5, 4.5, 4.5, 4.5]}, "highest_power_factor_over_relaxation_time_1e10_W_per_m_K2_s": {"300 K": 6.8, "600 K": 14, "900 K": 15}, "doping_at_that_power_factor_per_cm3": {"300 K": 5e+20, "600 K": 1e+21, "900 K": 1e+21}, "seebeck_coefficient_at_that_power_factor_microvolt_per_K": {"300 K": 146, "600 K": 190, "900 K": 240}, "gap_of_these_bands_eV": 10.01}, "ground_state": {"method": "r²SCAN", "program": "dft", "energy_above_hull_meV_per_atom": 27, "magnetic_order": "none"}, "notes_on_the_results": {"notes": ["The bands are r²SCAN's, corrected by a fit to HSE06's own levels at 36 k-points. Near the edges the fit misses a point that is left out of it by about 3 meV, on average.", "The bands have a gap of 10.01 eV, against a gap of 8.44 eV in r²SCAN with spin–orbit coupling.", "Within 0.3 eV of their top, the valence bands have maxima at Γ (one valley), at Γ (one valley, shared by 2 bands, 0.18 eV lower), at a point near k = (0.02, 0.38, 0.17) (2 valleys, 0.20 eV lower), at K (2 valleys, 0.22 eV lower) and further off at other points. Here k is in the reciprocal axes of the conventional cell. Valleys with a barrier of under 15 meV between them count as one.", "The highest power factor is sought among the dopings of 10¹⁷ to 10²¹ per cm³ that give the coefficient the carriers' own sign, and leave the Fermi level within 0.5 eV of the gap. At 600 and 900 K it is still rising at one of those limits.", "The remaining notes are on the crystal's structure and ground state.", "The crystal lies 27 meV per atom above another structure of this formula, a measured one (COD 4124705) in space group Pnma."], "on_the_method": {"known_error": "In our only tests with gaps over 1 eV in r²SCAN, on three oxides and TiCoSb, whose gaps reach 2.2 eV, it fell short of all 14 measured coefficients, typically by a third."}}, "run_times": {"this_property": ["r²SCAN+SOC single point with band energies, 3 runs (24 atoms, 48 k-points): from 20 s (bands at 6 k-points) to 32 s (bands at 39 k-points) on 16 vCPUs (AMD EPYC), summing to 82 s.", "Gaussian-process model of a hybrid's correction to the bands, 3 runs: 1 to 2 s each on 4 vCPUs (AMD EPYC), summing to 5 s.", "HSE06+SOC single point with band energies, 4 runs (24 atoms, 18 k-points, light settings): from 59 s (bands at 6 k-points) to 1.8 min (bands at 9 k-points) on 32 vCPUs (AMD EPYC), summing to 5.8 min.", "BoltzTraP2, band interpolation and Boltzmann transport (24 atoms, 37 bands, 39 irreducible k-points): 16 s on 4 vCPUs (AMD EPYC).", "BoltzTraP2, band interpolation and search for valleys (24 atoms, 37 bands, 39 irreducible k-points): 4 s on 4 vCPUs (AMD EPYC).", "Together these used 3.5 vCPU-hours."]}}